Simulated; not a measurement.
{"formula": "Ca2ZnF8", "space_group": "P-1", "property": "Bader charges", "method": {"name": "r²SCAN, with Bader's analysis of the density", "program": "our DFT code", "known_error": "In our tests on over 100 crystals, our DFT code's and VASP's mean charges of an element differed by 0.01 e in the median, and by about 0.3 e at most, in perchlorates, where our DFT code's match a calculation with all the electrons."}, "notes": ["Sites are numbered by element in the order of the structure's list, and are given only where an element's atoms differ by 0.05 e or more.", "A Bader charge is not an oxidation state: in a salt it's usually smaller, and in an alloy it also counts how the atoms share the space.", "Our own script averages the atoms' charges, and gives any maximum of the density on a bond between two like atoms of a non-metal or metalloid to those atoms.", "The remaining notes are on the crystal's structure and ground state.", "Where the moments lie on non-metals, the gap in r²SCAN can be far narrower than a hybrid functional's.", "r²SCAN can choose the wrong magnetic order, or give one to a crystal that really has none."], "caution": "The crystal's structure or ground state is in some doubt; see the notes after the results.", "values": {"mean_charges_e": {"Ca": 1.7, "Zn": 1.6, "F": -0.63}, "charges_of_unlike_sites_e": {"F1": -0.81, "F2": -0.76, "F3": -0.45, "F4": -0.48}, "mean_basin_volumes_Å3": {"Ca": 11.5, "Zn": 8.2, "F": 14.4}}, "structure": {"cell": {"a": 4.312, "b": 6.002, "c": 6.296, "alpha": 72.64, "beta": 71.34, "gamma": 78.36}, "sites": [["Ca", "2i", 0.3684, 0.3268, 0.3572], ["Zn", "1a", 0, 0, 0], ["F", "2i", 0.1832, 0.5745, 0.5992], ["F", "2i", 0.2539, 0.0246, 0.6847], ["F", "2i", 0.2646, 0.1919, 0.0689], ["F", "2i", 0.2992, 0.6859, 0.0716]], "relaxed_in": "r²SCAN", "starting_structure": "a calculated one from the Alexandria database"}, "ground_state": {"method": "r²SCAN", "program": "our DFT code", "energy_above_hull_meV_per_atom": 91, "magnetic_order": "antiferromagnetic", "kind_of_order_is_decided_in_this_method": false}, "notes_on_the_results": {"notes": ["The remaining notes are on the crystal's structure and ground state.", "The crystal's relaxation began in space group C2/m with 11 atoms in the primitive cell, and didn't keep that symmetry.", "Against the structure on which the magnetic orders were first compared, the lowest one's relaxation strains the crystal by up to 5.9% and shifts atoms by up to 0.45 Å.", "Relaxed from the crystal's structure, a start with parallel spins ends as low or lower, so the magnetic order is in doubt."]}, "run_times": {"this_property": ["Our DFT code, r²SCAN single point with Bader charges (22 atoms, 144 k-points, spin-polarised): 38 s on 16 vCPUs (AMD EPYC)."]}}